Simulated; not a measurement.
{"formula": "BaCuAmS3", "space_group": "Cmcm", "property": "orbital make-up of the electronic states", "method": {"name": "r²SCAN, with Löwdin's projections of the states", "program": "our DFT code", "known_error": "In our tests on 61 crystals, our DFT code and VASP agreed within 0.05 eV on a centre and 1 point on a share nine times in ten, but another choice of orbitals often changes a share by 10 to 60% of itself, and typically moves a centre by 0.1 eV, or by 0.3 for an early metal's d and 0.7 for a metal's p."}, "notes": ["Our DFT code projects the states on free atoms' orbitals, made orthogonal by Löwdin's method, and our own script averages over energy, so counts and shares are approximate.", "A shell's centre is the mean energy of the middle 80% of its filled states, over all its element's atoms, and its marks are the means around their 10% and 90% points. Its count includes its share of the bonds, so a formally empty shell has one too.", "Energies are from the Fermi level, and states are counted down to −12 eV, or −17 for Ba 5p, Am 6d and S 3p. A shell may have gaps between its marks, so its centre is a mean and needn't be a level. Weight in a distant band can pull a mark far out, and the centre too.", "In reality the 5f states of Am are much changed by spin–orbit coupling and by correlation, which are left out, so their figures are only a rough guide.", "Densities of states are of both spins, and are converged to about 5%, except beside narrow peaks and in dips. Those at the Fermi level are averaged over about 0.1 eV, so beside a steep edge they take in its tail.", "The rest of the states lies in shells that aren't named, such as most elements' outer s, or in no orbital, as between the atoms. Most metals' empty p shells aren't projected on, so their neighbours' counts and shares take in part of that weight.", "The empty d shell of Ba is projected on for the shares, and not for the counts.", "The d shells of Ba and Am are wide enough to take in part of the neighbours' states, so their weight in the filled states and at the Fermi level can be too high.", "These states are calculated without spin–orbit coupling, which would split Ba 5p.", "The remaining notes are on the crystal's structure and ground state.", "Nearly all the compounds of Am from which the hull is built are copies of like elements' compounds, so a missing competing phase is likelier than usual.", "A partly filled 5f shell has several states in r²SCAN, and a calculation can end in one that is up to 0.1 eV per atom above the lowest, with another gap and another ranking of the magnetic orders. In our tests against measurement, r²SCAN bound trivalent americium too weakly, by about 0.8 eV for each Am atom, and tetravalent by 0.4. So it can make americium divalent where it really isn't.", "The ground state's moments on americium are the spins alone, without the orbital moments that spin–orbit coupling brings. In trivalent americium, the usual kind, the orbital moment cancels the spin, so americium may really have no moment.", "r²SCAN puts the filled 5f levels of americium too high and the empty ones too low, which can close a gap, and then makes its magnetic order unreliable.", "r²SCAN can give a metal moments that are too large, or that the real one lacks, and can choose the wrong order."], "caution": "The crystal's structure or ground state is in some doubt; see the notes after the results.", "values": {"filled_shells": {"Ba 5p": {"electrons_per_atom": 6.0, "centre_eV": -13.2, "lower_mark_eV": -14.0, "upper_mark_eV": -12.2}, "Cu 3d": {"electrons_per_atom": 9.7, "centre_eV": -2.28, "lower_mark_eV": -3.8, "upper_mark_eV": -1.1}, "Am 6d": {"electrons_per_atom": 2.1, "centre_eV": null, "lower_mark_eV": null, "upper_mark_eV": -1.5}, "Am 5f": {"electrons_per_atom": 6.4, "centre_eV": -0.81, "lower_mark_eV": -1.9, "upper_mark_eV": -0.3}, "S 3p": {"electrons_per_atom": 4.9, "centre_eV": -3.1, "lower_mark_eV": -4.7, "upper_mark_eV": -1.2}}, "states_at_the_fermi_level_per_eV_per_atom": 0.44, "mean_states_per_eV_per_atom_in_ranges_from_the_fermi_level": {"−1.5 to 0 eV": 1.17, "−0.3 to 0 eV": 0.49, "0 to 0.3 eV": 0.42, "0 to 1.5 eV": 0.12}, "shares_at_the_fermi_level_percent": {"Am 5f": 70, "S 3p": 20, "Cu 3d": 4, "Am 6d": 2, "Ba 5d": 2, "the rest": 3}, "states_at_the_fermi_level_per_eV_per_atom_of_its_element": {"Ba 5d": 0.051, "Cu 3d": 0.093, "Am 6d": 0.057, "Am 5f": 1.83, "S 3p": 0.17}}, "structure": {"cell": {"a": 4.073, "b": 13.445, "c": 10.488}, "sites": [["Ba", "4c", 0, 0.2565, 0.25], ["Cu", "4c", 0, 0.5339, 0.25], ["Am", "4a", 0, 0, 0], ["S", "4c", 0, 0.9385, 0.25], ["S", "8f", 0, 0.3661, 0.5698]], "relaxed_in": "r²SCAN", "starting_structure": "a guess, made by putting other elements into another crystal's structure, with its cell estimated from like compounds, by learned potentials and a fit to DFT's volumes"}, "ground_state": {"method": "r²SCAN", "program": "our DFT code", "energy_above_hull_meV_per_atom": 0, "magnetic_order": "ferromagnetic", "kind_of_order_is_decided_in_this_method": false}, "notes_on_the_results": {"notes": ["Part of Am 6d lies far down, among the s bands, which pull its lower mark down to −13.2 eV, and can pull its centre too, which comes out at −5.23 eV, so neither is given as a value.", "Within 1.5 eV of the Fermi level the density of states, per eV and atom and averaged over about 0.1 eV, is highest (1.94) at −0.70 eV. It stays above half of that from −1.53 to −0.48 eV, which reaches beyond those 1.5 eV. Unaveraged, it is under 0.002, as in a gap or a very light band, from about +0.68 to +1.03 eV.", "The remaining notes are on the crystal's structure and ground state.", "The magnetic order is undecided, since the lowest states are too close to rank with confidence.", "Spin–orbit coupling takes the ground state's density of states at the Fermi level from 0.44 to 0.58 per eV per atom."]}, "run_times": {"this_property": ["Our DFT code, r²SCAN single point with density of states, 2 runs (12 atoms, 324 k-points, 2,023-point k-mesh for the density of states, spin-polarised): 2.5 to 3.9 min each on 16 vCPUs (Intel Xeon).", "Of these, the runs added for the analysis of the shells (methods run: r²SCAN) used 41 vCPU-minutes.", "Of these, the runs added for the analysis of the Fermi level (methods run: r²SCAN) used 62 vCPU-minutes.", "A calculation may also rest on runs that weren't added for it."]}}